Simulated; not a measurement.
{"formula": "In4AsP3", "space_group": "P-43m", "property": "Seebeck coefficient against doping and temperature", "of": {"carriers": "holes"}, "method": {"name": "Boltzmann equation at a constant relaxation time, on r²SCAN's bands with spin–orbit coupling and without rVV10", "program": "The DFT code and BoltzTraP2 26.3.1", "known_error": "In our tests on 18 doped crystals with gaps under 1 eV in r²SCAN, it missed 76 measured coefficients by 24 μV/K in the median, and nine in ten by under 100."}, "notes": ["BoltzTraP2 interpolated the bands from 118 k-points that symmetry leaves distinct, and misses further points near the edges by about 1 meV.", "Each mass is that of one parabolic band with as many holes and the same conductivity or Seebeck coefficient. Those are of the holes alone, and count the undoped crystal's own among them.", "While one sign of carrier conducts, the coefficient depends on how the relaxation time changes with energy, and not on its length. The second set of values has scattering in proportion to the density of states, which in doped crystals missed measurements by more, nearly always falling short, and sometimes had the wrong sign.", "Doping only moves the Fermi level in the static crystal's bands, which is crude at 10²¹ per cm³. Phonon drag and polarons are left out, and whether the crystal can be so doped or so heated isn't calculated."], "caution": "Some of these results are doubtful; see the notes after them.", "values": {"net_doping_per_cm3": [1e+18, 1e+19, 1e+20, 1e+21], "seebeck_coefficient_microvolt_per_K": {"300 K": [482, 289, 134, 45], "600 K": [604, 408, 225, 86], "900 K": [562, 474, 284, 121]}, "seebeck_coefficient_with_scattering_by_density_of_states_microvolt_per_K": {"300 K": [404, 214, 73, 26], "600 K": [505, 322, 150, 51], "900 K": [-406, 329, 207, 75]}, "conductivity_over_relaxation_time_1e18_per_ohm_m_s": {"300 K": [0.053, 0.53, 5.0, 49], "600 K": [0.05, 0.5, 4.9, 49], "900 K": [0.055, 0.49, 4.9, 48]}, "undoped_seebeck_coefficient_microvolt_per_K": {"600 K": -476, "900 K": -293}, "undoped_seebeck_coefficient_with_scattering_by_density_of_states_microvolt_per_K": {"600 K": -630, "900 K": -405}, "undoped_conductivity_over_relaxation_time_1e18_per_ohm_m_s": {"600 K": 0.0018, "900 K": 0.043}, "undoped_carriers_of_each_sign_per_cm3": {"600 K": 4600000000000000.0, "900 K": 1.2e+17}, "fermi_level_below_the_valence_band_top_eV": {"300 K": [-0.08, -0.01, 0.08, 0.29], "600 K": [-0.22, -0.1, 0.04, 0.28], "900 K": [-0.38, -0.2, -0.01, 0.27]}, "conductivity_mass_in_electron_masses": {"300 K": [0.53, 0.54, 0.57, 0.57], "600 K": [0.56, 0.56, 0.57, 0.58], "900 K": [0.57, 0.57, 0.57, 0.59]}, "seebeck_mass_in_electron_masses": {"300 K": [0.91, 0.93, 1.1, 1.5], "600 K": [1.2, 1.2, 1.3, 1.5], "900 K": [1.3, 1.3, 1.4, 1.5]}, "highest_power_factor_over_relaxation_time_1e10_W_per_m_K2_s": {"300 K": 11, "600 K": 37, "900 K": 71}, "doping_at_that_power_factor_per_cm3": {"300 K": 5e+20, "600 K": 7e+20, "900 K": 1e+21}, "seebeck_coefficient_at_that_power_factor_microvolt_per_K": {"300 K": 71, "600 K": 108, "900 K": 121}, "with_a_coefficient_of_at_least_100_microvolt_per_K": {"highest_power_factor_over_relaxation_time_1e10_W_per_m_K2_s": {"300 K": 10}, "doping_at_that_power_factor_per_cm3": {"300 K": 2e+20}, "seebeck_coefficient_at_that_power_factor_microvolt_per_K": {"300 K": 101}}, "gap_of_these_bands_eV": 0.79}, "structure": {"cell": {"a": 5.934}, "sites": [["In", "4e", 0.2539, 0.2539, 0.2539], ["As", "1a", 0, 0, 0], ["P", "3c", 0, 0.5, 0.5]], "relaxed_in": "r²SCAN+rVV10", "starting_structure": "an ordered model of a disordered alloy, made by putting other elements into a structure from the Materials Project or the Crystallography Open Database and relaxing it with the learned potential PET-OMat"}, "ground_state": {"method": "r²SCAN+rVV10", "program": "dft", "energy_above_hull_meV_per_atom": 4, "magnetic_order": "none"}, "notes_on_the_results": {"notes": ["The undoped crystal's own electrons and holes change the coefficient by 10 μV/K or more up to 10¹⁸ per cm³ at 900 K, and the second set's often at heavier doping and lower temperature too. Those values hang on the gap, and on giving electrons and holes the same relaxation time. r²SCAN usually makes a gap too narrow. HSE06 gives these bands a gap of 1.10 eV.", "The bands have a gap of 0.79 eV, against a gap of 0.84 eV without spin–orbit coupling.", "Within 0.3 eV of their top, the valence bands have maxima at Γ (one valley, shared by 2 bands) and at Γ (one valley, 0.16 eV lower).", "The undoped values hang on the gap, and the coefficient above all on the assumption that electrons and holes have the same relaxation time. At 600 K they hold only for a perfect crystal, since a real one's defects can outnumber so few carriers. At 300 K the gap is too wide for the sums to give them.", "The highest power factor is sought among the dopings of 10¹⁷ to 10²¹ per cm³ that give the coefficient the carriers' own sign, and leave the Fermi level within 0.5 eV of the gap. At 900 K it is still rising at one of those limits. At 300 K its coefficient is under 100 μV/K in size, so the carriers' own conduction of heat would leave a poor thermoelectric.", "The remaining notes are on the crystal's structure and ground state.", "At its size, the gap in r²SCAN+rVV10 is typically 20 to 40% too narrow, by our tests, and can be under half the real one."]}, "run_times": {"this_property": ["r²SCAN single point, 2 runs (8 atoms): 5 s (54 k-points) and 9 s (256 k-points) on 4 vCPUs (AMD EPYC).", "r²SCAN single point with band energies, 2 runs (8 atoms, 108 k-points): 7 s (bands at 3 k-points) and 14 s (bands at 51 k-points) on 4 vCPUs (AMD EPYC).", "r²SCAN+SOC single point with band energies, 3 runs (8 atoms, 5×5×5 k-mesh): from 11 s (bands at 19 k-points) to 19 s (bands at 60 k-points) on 16 vCPUs (AMD EPYC), summing to 45 s.", "r²SCAN+SOC single point with band energies (8 atoms, 5×5×5 k-mesh, bands at 8 k-points): 16 s on 4 vCPUs (AMD EPYC).", "BoltzTraP2, band interpolation and Boltzmann transport (8 atoms, 20 bands, 118 irreducible k-points): 14 s on 4 vCPUs (AMD EPYC).", "BoltzTraP2, band interpolation and search for valleys (8 atoms, 20 bands, 118 irreducible k-points): 8 s on 4 vCPUs (AMD EPYC).", "Together these used 17 vCPU-minutes."]}}